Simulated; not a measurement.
{"formula": "Zr6ZnIn5", "space_group": "Cmmm", "property": "orbital make-up of the electronic states", "method": {"name": "r²SCAN, with Löwdin's projections of the states", "program": "our DFT code", "known_error": "In our tests on 61 crystals, our DFT code and VASP agreed within 0.05 eV on a centre and 1 point on a share nine times in ten, but another choice of orbitals often changes a share by 10 to 60% of itself, and typically moves a centre by 0.1 eV, or by 0.3 for an early metal's d and 0.7 for a metal's p."}, "notes": ["Our DFT code projects the states on free atoms' orbitals, made orthogonal by Löwdin's method, and our own script averages over energy, so counts and shares are approximate.", "A shell's centre is the mean energy of the middle 80% of its filled states, over all its element's atoms, and its marks are the means around their 10% and 90% points. Its count includes its share of the bonds, so a formally empty shell has one too.", "In our tests against measurement (in arXiv:1505.05245 and arXiv:2007.11150), r²SCAN put the d states of Zn and Cd 1.6 to 3.2 eV too high.", "Energies are from the Fermi level, and states are counted down to −17 eV. A shell may have gaps between its marks, so its centre is a mean and needn't be a level. Weight in a distant band can pull a mark far out, and the centre too.", "Densities of states are of both spins, and are converged to about 5%, except beside narrow peaks and in dips. Those at the Fermi level are averaged over about 0.1 eV, so beside a steep edge they take in its tail.", "The rest of the states lies in shells that aren't named, such as most elements' outer s, or in no orbital, as between the atoms. Most metals' empty p shells aren't projected on, so their neighbours' counts and shares take in part of that weight.", "These states are calculated without spin–orbit coupling, which would split In 5p."], "structure": {"cell": {"a": 4.41, "b": 13.254, "c": 8.771}, "sites": [["Zr", "4k", 0, 0, 0.242], ["Zr", "8n", 0, 0.3347, 0.2441], ["Zn", "2b", 0.5, 0, 0], ["In", "2c", 0.5, 0, 0.5], ["In", "4i", 0, 0.163, 0], ["In", "4j", 0, 0.1666, 0.5]], "relaxed_in": "r²SCAN", "starting_structure": "a calculated one from the Alexandria database"}, "values": {"filled_shells": {"Zr 4d": {"electrons_per_atom": 3.2, "centre_eV": -1.53, "lower_mark_eV": -4.6, "upper_mark_eV": -0.3}, "Zn 3d": {"electrons_per_atom": 9.9, "centre_eV": -7.1, "lower_mark_eV": -7.2, "upper_mark_eV": -7.0}, "In 5s": {"electrons_per_atom": 1.1, "centre_eV": -6.14, "lower_mark_eV": -8.2, "upper_mark_eV": -3.1}, "In 5p": {"electrons_per_atom": 2.4, "centre_eV": -2.69, "lower_mark_eV": -6.3, "upper_mark_eV": -0.8}}, "states_at_the_fermi_level_per_eV_per_atom": 0.66, "mean_states_per_eV_per_atom_in_ranges_from_the_fermi_level": {"−1.5 to 0 eV": 0.79, "−0.3 to 0 eV": 0.74, "0 to 0.3 eV": 0.57, "0 to 1.5 eV": 0.52}, "shares_at_the_fermi_level_percent": {"Zr 4d": 78, "In 5p": 14, "In 5s": 1, "the rest": 6}, "states_at_the_fermi_level_per_eV_per_atom_of_its_element": {"Zr 4d": 1.03, "Zn 3d": 0.016, "In 5s": 0.017, "In 5p": 0.23}}, "ground_state": {"method": "r²SCAN", "program": "our DFT code", "energy_above_hull_meV_per_atom": 18, "magnetic_order": "none"}, "notes_on_the_results": {"notes": ["Within 1.5 eV of the Fermi level the density of states, per eV and atom and averaged over about 0.1 eV, is highest (0.94) at −0.55 eV. It stays above half of that from −2.78 to +0.38 eV, which reaches beyond those 1.5 eV. Within 1.5 eV of the Fermi level it is lowest (0.39) at +0.75 eV."]}, "run_times": {"this_property": ["Our DFT code, r²SCAN single point with density of states (12 atoms, 324 k-points, 2,048-point k-mesh for the density of states): 56 s on 16 vCPUs (AMD EPYC)."]}}